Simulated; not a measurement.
{"formula": "CrHfSnO6", "space_group": "P-31c", "property": "band gap", "method": {"name": "HSE06, without phonons or spin–orbit coupling, but for the values that name the coupling", "program": "dft", "known_error": "In our tests on 44 magnetic insulators of 3d metals, HSE06 missed the measured gap, mostly an edge of absorption, by 0.7 eV on average, and was usually too wide."}, "notes": ["The least direct gap is taken within one spin.", "HSE06 can hold up moments and open a false gap in a compound that is really a metal, as many with one d electron or a mixed valence are.", "That is with the moments along c, and is only an estimate, since a magnet's band edges may be other states in the two methods.", "The remaining notes are on the crystal's structure and ground state.", "r²SCAN+U can choose the wrong magnetic order, or give one to a crystal that really has none."], "values": {"band_gap_eV": 2.0, "gap_type": "indirect", "valence_top_at": "M", "conduction_bottom_at": "Γ", "least_direct_gap_eV": 2.17, "least_direct_gap_at": "Γ", "band_gap_with_spin_orbit_eV": 2.0, "sizes_of_the_largest_moments_within_atomic_spheres_μB": {"Cr": 1.7}}, "structure": {"cell": {"a": 5.107, "c": 8.88}, "sites": [["Cr", "2c", "1/3", "2/3", 0.25], ["Hf", "2d", "2/3", "1/3", 0.25], ["Sn", "2b", 0, 0, 0], ["O", "12i", 0.0218, 0.3514, 0.1298]], "relaxed_in": "r²SCAN+U (U = 1 eV on Cr)", "starting_structure": "a calculated one from the Alexandria database"}, "ground_state": {"method": "r²SCAN+U", "program": "dft", "energy_above_hull_meV_per_atom": 147, "band_gap_eV": 0.36, "band_gap_with_spin_orbit_eV": 0.36, "magnetic_order": "ferromagnetic"}, "notes_on_the_results": {"notes": ["Both edges belong to the majority spin.", "Spin–orbit coupling doesn't change the gap in r²SCAN+U on this structure, and so is taken not to change HSE06's.", "The remaining notes are on the crystal's structure and ground state.", "The gap depends on the magnetic order: on the k-points of the final runs in r²SCAN+U, an order with opposed spins at +5.5 meV per Cr has a gap about 0.3 eV wider than the given order's."]}, "run_times": {"this_property": ["HSE06 single point with band energies (18 atoms, 48 k-points, bands at 2 k-points, spin-polarised): 49 s on 16 vCPUs (AMD EPYC)."]}}